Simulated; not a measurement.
{"formula": "Sm9Ga4", "space_group": "I4/m", "property": "orbital make-up of the electronic states", "method": {"name": "r²SCAN, with Löwdin's projections of the states", "program": "our DFT code", "known_error": "In our tests on 61 crystals, our DFT code and VASP agreed within 0.05 eV on a centre and 1 point on a share nine times in ten, but another choice of orbitals often changes a share by 10 to 60% of itself, and typically moves a centre by 0.1 eV, or by 0.3 for an early metal's d and 0.7 for a metal's p."}, "notes": ["Our DFT code projects the states on free atoms' orbitals, made orthogonal by Löwdin's method, and our own script averages over energy, so counts and shares are approximate.", "A shell's centre is the mean energy of the middle 80% of its filled states, over all its element's atoms, and its marks are the means around their 10% and 90% points. Its count includes its share of the bonds, so a formally empty shell has one too.", "Energies are from the Fermi level, and states are counted down to −17 eV. A shell may have gaps between its marks, so its centre is a mean and needn't be a level. Weight in a distant band can pull a mark far out, and the centre too.", "Densities of states are of both spins, and are converged to about 5%, except beside narrow peaks and in dips. Those at the Fermi level are averaged over about 0.1 eV, so beside a steep edge they take in its tail.", "The rest of the states lies in shells that aren't named, such as most elements' outer s, or in no orbital, as between the atoms. Most metals' empty p shells aren't projected on, so their neighbours' counts and shares take in part of that weight.", "The d shell of Sm is wide enough to take in part of the neighbours' states, so its weight in the filled states and at the Fermi level can be too high.", "The remaining notes are on the crystal's structure and ground state.", "Sm is calculated as trivalent, with its 4f electrons held in the core, so their moment and levels are left out. Its PAW file is pslibrary's, regenerated with an added f projector that was set by agreement with VASP."], "structure": {"cell": {"a": 11.911, "c": 5.097}, "sites": [["Sm", "2a", 0, 0, 0], ["Sm", "8h", 0.093, 0.373, 0], ["Sm", "8h", 0.3158, 0.6127, 0], ["Ga", "8h", 0.1134, 0.7689, 0]], "relaxed_in": "r²SCAN", "starting_structure": "a measured one from the Crystallography Open Database"}, "values": {"filled_shells": {"Sm 5d": {"electrons_per_atom": 2.1, "centre_eV": -1.4, "lower_mark_eV": -4.3, "upper_mark_eV": -0.3}, "Ga 4s": {"electrons_per_atom": 1.2, "centre_eV": -6.2, "lower_mark_eV": -6.8, "upper_mark_eV": -4.9}, "Ga 4p": {"electrons_per_atom": 2.3, "centre_eV": -1.68, "lower_mark_eV": -2.9, "upper_mark_eV": -0.6}}, "states_at_the_fermi_level_per_eV_per_atom": 0.73, "mean_states_per_eV_per_atom_in_ranges_from_the_fermi_level": {"−1.5 to 0 eV": 0.87, "−0.3 to 0 eV": 0.76, "0 to 0.3 eV": 0.86, "0 to 1.5 eV": 1.02}, "shares_at_the_fermi_level_percent": {"Sm 5d": 79, "Ga 4p": 12, "Ga 4s": 1, "the rest": 7}, "states_at_the_fermi_level_per_eV_per_atom_of_its_element": {"Sm 5d": 0.84, "Ga 4s": 0.019, "Ga 4p": 0.3}}, "ground_state": {"method": "r²SCAN", "program": "our DFT code", "energy_above_hull_meV_per_atom": 2, "magnetic_order_without_4f_moments": "none"}, "notes_on_the_results": {"notes": ["Within 1.5 eV of the Fermi level the density of states, per eV and atom and averaged over about 0.1 eV, is highest (1.35) at −1.15 eV. It stays above half of that from −1.98 to −0.73 eV, which reaches beyond those 1.5 eV. Within 1.5 eV of the Fermi level it is lowest (0.56) at −0.60 eV."]}, "run_times": {"this_property": ["Our DFT code, r²SCAN single point with density of states (13 atoms, 8×8×8 k-mesh, 14×14×14 k-mesh for the density of states): 1.8 min on 16 vCPUs (AMD EPYC)."]}}